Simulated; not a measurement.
{"formula": "Cu4AuAl", "space_group": "C2/m", "property": "electric field gradients and quadrupole couplings", "method": {"name": "r²SCAN", "program": "dft", "known_error": "These runs use's own PAW data, which differ from the ground state's."}, "notes": ["The gradients are for atoms at rest. Vzz is the tensor's principal value of largest size. A coupling is the size of eQVzz/h, for the isotope's tabulated quadrupole moment Q (Stone, IAEA, INDC(NDS)-0833, 2021). A site's number counts its element's sites in the structure's order.", "Spin–orbit coupling is left out, which can move the gradients at and beside Au. In our tests it moved some heavy elements' by next to nothing, and Bi's in Bi₂Se₃ by over half."], "caution": "Some of these results are doubtful; see the notes after them.", "structure": {"cell": {"a": 8.393, "b": 3.696, "c": 5.298, "beta": 109.02}, "sites": [["Cu", "4i", 0.3256, 0, 0.6573], ["Cu", "4i", 0.3351, 0, 0.1775], ["Au", "2a", 0, 0, 0], ["Al", "2c", 0, 0, 0.5]], "relaxed_in": "r²SCAN", "starting_structure": "a calculated one from the Alexandria database"}, "values": {"sites": {"Cu1": {"Vzz_1e21_V_per_m2": 1.63, "asymmetry": 0.51, "isotope": "63Cu", "quadrupole_coupling_size_MHz": 8.68, "highest_NQR_line_MHz": 4.53}, "Cu2": {"Vzz_1e21_V_per_m2": -2.14, "asymmetry": 0.25, "isotope": "63Cu", "quadrupole_coupling_size_MHz": 11.4, "highest_NQR_line_MHz": 5.75}, "Au": {"Vzz_1e21_V_per_m2": 5.19, "asymmetry": 0.64, "Vzz_axis": "at 15° to its shortest bond (to Al)", "isotope": "197Au", "quadrupole_coupling_size_MHz": 68.7, "highest_NQR_line_MHz": 36.6}, "Al": {"Vzz_1e21_V_per_m2": -0.57, "asymmetry": 0.68, "isotope": "27Al", "quadrupole_coupling_size_MHz": 2.02, "highest_NQR_line_MHz": 0.564}}}, "ground_state": {"method": "r²SCAN", "program": "dft", "energy_above_hull_meV_per_atom": 13, "magnetic_order": "none"}, "notes_on_the_results": {"notes": ["At Au, a coarser mesh of k-points changes the gradient by 5%.", "By Löwdin's projections in the DFT code, Au's d orbitals hold 9.69 electrons, and dxy + dx²−y² − (dxz + dyz)/2 − dz² is +0.06, with z along the axis of Vzz. These counts move charge from anions to cations, so they compare only between sites with like neighbours, and to about 0.03 electron. A positive imbalance makes Vzz more positive, but uneven p orbitals, which aren't counted, often outweigh it.", "The gradient at Au is less sure than the known error says. Those of linear gold(I) were 11 to 38% too small, and those of square-planar gold(III) up to 1.9 mm/s off, most of all where the measured one is near zero.", "At Cu1, Cu2 and Al, a coarser mesh of k-points may change the gradient by up to a quarter, or by 0.04 × 10²¹ V/m² where it is small."]}, "run_times": {"this_property": ["r²SCAN single point with electric field gradients (6 atoms, 5,408 k-points): 30 s on 16 vCPUs (Intel Xeon).", "r²SCAN single point with electric field gradients on a coarser k-mesh as a check (6 atoms, 2,304 k-points): 73 s on 4 vCPUs (Intel Xeon).", "r²SCAN single point (6 atoms, 1,280 k-points): 53 s on 4 vCPUs (AMD EPYC).", "Together these used 16 vCPU-minutes."]}}